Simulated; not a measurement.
{"formula": "NiGeS", "space_group": "Pca2_1", "property": "Raman spectrum", "method": {"name": "harmonic modes at Γ, from force constants, Born charges and Raman tensors by perturbation theory in r²SCAN, with Placzek's formula for a powder's areas at 532 nm and 300 K, off resonance", "program": "The DFT code, with our own scripts for the modes, their symmetries and their areas", "known_error": "In our tests on 40 insulators, half of 110 measured Raman lines were met within 1.4%, and nine in ten within 7%."}, "notes": ["Strongest means of largest area. Widths aren't calculated, and a narrow line may stand taller.", "Only a few kinds of bond are examined in naming a mode's motion, so it may also stretch others.", "Polar modes are given at their transverse frequencies, with only the Raman area that is scattered within about 15 cm⁻¹ of those. Their longitudinal and oblique waves scatter at other frequencies, and are left out of the lines, the total and the shares.", "Stability away from Γ wasn't calculated."], "caution": "Some of these results are doubtful; see the notes after them.", "structure": {"cell": {"a": 5.618, "b": 5.65, "c": 5.594}, "sites": [["Ni", "4a", 0.0058, 0.2372, 0], ["Ge", "4a", 0.1181, 0.628, 0.1143], ["S", "4a", 0.12, 0.1309, 0.3779]], "relaxed_in": "r²SCAN", "starting_structure": "a calculated one, made by putting other elements into a structure from the Materials Project or the Crystallography Open Database and relaxing it with the learned potential PET-OMat"}, "values": {"lines_allowed_by_symmetry": 33, "strongest_line_cm-1": null, "strongest_line_percent_of_area": null, "strongest_line_efficiency_1e-9_per_cm_per_sr": null, "total_efficiency_1e-9_per_cm_per_sr": null, "lines": [{"frequency_cm-1": 126, "symmetry": "B2", "area_percent_of_strongest": null, "kinetic_energy_and_motion": "Ge 71%, Ni 21%"}, {"frequency_cm-1": 129, "symmetry": "A2", "area_percent_of_strongest": null, "kinetic_energy_and_motion": "Ge 73%"}, {"frequency_cm-1": 130, "symmetry": "A1", "area_percent_of_strongest": null, "kinetic_energy_and_motion": "Ge 73%, Ni 20%"}, {"frequency_cm-1": 136, "symmetry": "B1", "area_percent_of_strongest": null, "kinetic_energy_and_motion": "Ge 65%, Ni 24%"}, {"frequency_cm-1": 145, "symmetry": "A2", "area_percent_of_strongest": null, "kinetic_energy_and_motion": "Ge 69%, Ni 27%"}, {"frequency_cm-1": 153, "symmetry": "A2", "area_percent_of_strongest": null, "kinetic_energy_and_motion": "Ge 56%, Ni 37%"}, {"frequency_cm-1": 179, "symmetry": "A1", "area_percent_of_strongest": null, "kinetic_energy_and_motion": "Ge 89%"}, {"frequency_cm-1": 188, "symmetry": "B2", "area_percent_of_strongest": null, "kinetic_energy_and_motion": "Ge 91%"}, {"frequency_cm-1": 193, "symmetry": "A1", "area_percent_of_strongest": null, "kinetic_energy_and_motion": "Ge 53%, S 26%, Ni 21%"}, {"frequency_cm-1": 194, "symmetry": "B1", "area_percent_of_strongest": null, "kinetic_energy_and_motion": "Ge 82%"}, {"frequency_cm-1": 206, "symmetry": "B1", "area_percent_of_strongest": null, "kinetic_energy_and_motion": "Ge 52%, S 26%, Ni 22%"}, {"frequency_cm-1": 222, "symmetry": "A1", "area_percent_of_strongest": null, "kinetic_energy_and_motion": "Ni 56%, Ge 22%, S 22%"}, {"frequency_cm-1": 226, "symmetry": "B2", "area_percent_of_strongest": null, "kinetic_energy_and_motion": "Ni 58%, Ge 25%, S 16%"}, {"frequency_cm-1": 228, "symmetry": "A2", "area_percent_of_strongest": null, "kinetic_energy_and_motion": "Ni 68%, Ge 19%"}, {"frequency_cm-1": 234, "symmetry": "A2", "area_percent_of_strongest": null, "kinetic_energy_and_motion": "Ni 62%, Ge 24%"}, {"frequency_cm-1": 236, "symmetry": "B1", "area_percent_of_strongest": null, "kinetic_energy_and_motion": "Ni 91%"}, {"frequency_cm-1": 240, "symmetry": "B2", "area_percent_of_strongest": null, "kinetic_energy_and_motion": "Ni 95%"}, {"frequency_cm-1": 247, "symmetry": "A1", "area_percent_of_strongest": null, "kinetic_energy_and_motion": "Ni 96%"}, {"frequency_cm-1": 254, "symmetry": "B1", "area_percent_of_strongest": null, "kinetic_energy_and_motion": "Ni 53%, Ge 36%"}, {"frequency_cm-1": 258, "symmetry": "B2", "area_percent_of_strongest": null, "kinetic_energy_and_motion": "Ge 52%, Ni 32%, S 17%"}, {"frequency_cm-1": 259, "symmetry": "A2", "area_percent_of_strongest": null, "kinetic_energy_and_motion": "Ni 44%, Ge 43%"}, {"frequency_cm-1": 306, "symmetry": "A1", "area_percent_of_strongest": null, "kinetic_energy_and_motion": "S 72%, Ni 25%; stretches Ni–S"}, {"frequency_cm-1": 313, "symmetry": "A2", "area_percent_of_strongest": null, "kinetic_energy_and_motion": "S 68%, Ni 28%; stretches Ni–S"}, {"frequency_cm-1": 318, "symmetry": "B2", "area_percent_of_strongest": null, "kinetic_energy_and_motion": "S 69%, Ni 28%; stretches Ni–S"}, {"frequency_cm-1": 319, "symmetry": "B1", "area_percent_of_strongest": null, "kinetic_energy_and_motion": "S 67%, Ni 31%; stretches Ni–S"}, {"frequency_cm-1": 324, "symmetry": "A1", "area_percent_of_strongest": null, "kinetic_energy_and_motion": "S 60%, Ni 37%; stretches Ni–S"}, {"frequency_cm-1": 335, "symmetry": "B1", "area_percent_of_strongest": null, "kinetic_energy_and_motion": "S 67%, Ni 28%; stretches Ni–S"}, {"frequency_cm-1": 336, "symmetry": "B2", "area_percent_of_strongest": null, "kinetic_energy_and_motion": "S 75%, Ni 24%; stretches Ni–S"}, {"frequency_cm-1": 341, "symmetry": "A2", "area_percent_of_strongest": null, "kinetic_energy_and_motion": "S 82%, Ni 17%; stretches Ni–S"}, {"frequency_cm-1": 341, "symmetry": "A1", "area_percent_of_strongest": null, "kinetic_energy_and_motion": "S 85%; stretches Ge–S"}, {"frequency_cm-1": 368, "symmetry": "B2", "area_percent_of_strongest": null, "kinetic_energy_and_motion": "S 89%; stretches Ge–S"}, {"frequency_cm-1": 375, "symmetry": "A2", "area_percent_of_strongest": null, "kinetic_energy_and_motion": "S 87%; stretches Ge–S"}, {"frequency_cm-1": 380, "symmetry": "B1", "area_percent_of_strongest": null, "kinetic_energy_and_motion": "S 92%; stretches Ge–S and Ni–S"}], "optical_modes_by_where_symmetry_allows_them": {"Raman": "9A2", "Raman and infrared": "8A1 + 8B1 + 8B2"}, "mean_electronic_permittivity": 25.41}, "ground_state": {"method": "r²SCAN", "program": "dft", "energy_above_hull_meV_per_atom": 11, "magnetic_order": "none"}, "notes_on_the_results": {"notes": ["In r²SCAN the crystal has almost no gap, so any laser would be in resonance.", "In r²SCAN the least direct gap is only 0.30 eV, under our limit of 0.7 eV, below which a response of third order depends strongly on the gap, and may not be converged. So the lines' areas are unsettled, and nothing that rests on them counts as a value.", "By the unsettled areas, the line of largest area, at 341 cm⁻¹ and of symmetry A1, has an efficiency of 76509 × 10⁻⁹ per cm and steradian, and 37% of the area of all the transverse lines. Together, they have 208439 × 10⁻⁹ per cm and steradian.", "The line at 247 cm⁻¹ is 73% as strong as the strongest, so the calculation's error could make them change places.", "In the vibration at 341 cm⁻¹, with the largest move of an atom taken as 0.1 Å, the first-order changes of length include 0.00 to +0.04 Å for Ni–S (2.29 to 2.30 Å long), −0.12 Å for Ge–S (2.32 Å long) and −0.02 to +0.01 Å for Ni–Ge (2.38 to 2.39 Å long).", "With a least direct gap of only 0.30 eV in r²SCAN, the Raman strengths are rough, and in our test a gap of 1.2 eV gave ZnO the wrong strongest line. They grow fast as a gap narrows, so any error in the gap shows in them, and a laser of 2.33 eV that is near the real gap, or above it, gives other strengths, by resonance.", "The remaining notes are on the crystal's structure and ground state.", "The crystal lies 11 meV per atom above another structure of this formula, one from our own calculations in space group Pmn2_1.", "In r²SCAN, a gap as narrow as this crystal's is often half the real one, or less."]}, "run_times": {"this_property": ["r²SCAN DFPT Γ-point phonons, permittivity and Born charges with their ground state (12 atoms, 240 k-points, further k-points of its own for the field's response): 5.0 min on 16 vCPUs (Intel Xeon).", "r²SCAN DFPT Raman tensors and χ⁽²⁾ with their ground state (12 atoms, 4×4×4 k-mesh, 8×8×8 k-mesh for the density and further k-points of its own for the field's response): 16 min on 16 vCPUs (AMD EPYC).", "Together these used 5.5 vCPU-hours."]}}